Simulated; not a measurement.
{"formula": "Ag3Bi4O12", "space_group": "Im-3", "property": "optical response and colour of a metal", "method": {"name": "r²SCAN", "program": "dft", "known_error": "In our tests on 21 metals, its reflectance near 633 nm missed the measured one by 4 percentage points in the median, but by 19 to 28 in copper, TiN and AuAl₂, and in an earlier test by 38 in VN."}, "notes": ["The spectrum is that of independent particles, without local fields or spin–orbit coupling. The free electrons' damping isn't calculated, but taken as 0.1 eV. The transitions between bands are smeared by 0.1 eV, and their lifetimes, which would smooth peaks and dips, are left out.", "A reflectance is a flat surface's at normal incidence, and the colour is that of its mirror reflection in daylight. They and ε are means over polarisations. The film is free-standing and has that mean ε, and the sunlight is AM1.5G. The sphere is far smaller than the wavelength, and a value for a range is a mean over photon energy. The dip is the lowest clear local minimum from 390 to 750 nm, and its place is only rough.", "The lowest plasmon is taken as the first energy at which ε₁ rises through zero with an ε₂ under 2, or under 5 if that zero is sharp."], "caution": "The crystal's structure or ground state is in some doubt; see the notes after the results.", "structure": {"cell": {"a": 8.221}, "sites": [["Ag", "6b", 0, 0.5, 0.5], ["Bi", "8c", 0.25, 0.25, 0.25], ["O", "24g", 0, 0.1757, 0.3251]], "relaxed_in": "r²SCAN", "starting_structure": "a calculated one from the Alexandria database"}, "values": {"unscreened_plasma_energy_of_free_electrons_eV": 1.93, "lowest_plasmon_eV": null, "interband_onset_eV": null, "reflectance_percent": {"450 nm": 32, "550 nm": 25, "633 nm": 27, "650 nm": 28}, "permittivity_at_633_nm": {"ε1": 1.8, "ε2": 5.5}, "dip_in_reflectance": {"wavelength_nm": 550, "reflectance_percent": 24}, "interband_ε2": {"0.5 eV": 31, "0.75 eV": 10, "1 eV": 14, "1.25 eV": 16, "1.5 eV": 6.6, "2 eV": 5.4, "3 eV": 3.4, "5 eV": 5.9}, "colour_CIELAB": {"L*": 58, "a*": 4, "b*": -5, "C*": 6}, "sunlight_absorbed_by_an_opaque_piece_percent": 64, "daylight_through_a_10_nm_film_percent": 59, "absorption_of_a_small_sphere_in_water_um2_per_um3": {"400 to 700 nm": 24, "700 to 1350 nm": 13}, "mean_interband_ε2_from_800_to_2500_nm": 14}, "ground_state": {"method": "r²SCAN", "program": "dft", "energy_above_hull_meV_per_atom": 35, "magnetic_order": "none"}, "notes_on_the_results": {"notes": ["The mean ε₁ first rises through zero at 0.26 eV, but with an ε₂ of 42 that is too damped to count as a plasmon. The mean ε has no plasmon up to 24 eV.", "Up to 8 eV, the mean ε₂ of the transitions between bands has local peaks of 51 at 0.4 eV, 18 at 1.2 eV, 6.0 at 5.0 eV and 5.3 at 6.8 eV. It is already over 1 at 0.3 eV, the lowest energy that is looked at, so no onset is given.", "Between 0.5 and 5 eV, a small sphere of it in water absorbs with its most prominent peak at 2.92 eV, where its cross-section for each volume is 40 μm² per μm³ and ε is 0.37 + 4.3i. The sphere's plasmon needs ε₁ near −3.5 and a small ε₂.", "The remaining notes are on the crystal's structure and ground state.", "By the formula's charges, there are holes on its Ag or its anions, which r²SCAN may spread too far. So the real crystal may have moments or a gap, as most other salts with such holes do in our calculations."]}, "run_times": {"this_property": ["r²SCAN single point with independent-particle optics (19 atoms, 6×6×6 k-mesh, 180 bands, k·p interpolation between the k-points): 77 s on 4 vCPUs (AMD EPYC)."]}}